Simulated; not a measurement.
{"material": "C2/m TaSb₂(001) on Pmmn Cu₃Al(100)", "family": "joints between two conductors", "design": {"substrate": "Cu3Al", "film": "TaSb2", "fit": 1}, "method": "One abrupt interface between two stoichiometric slabs in vacuum, at 0 K, with the film strained to the substrate. Indices are on the axes of each space group's standard setting. Each crystal was relaxed beforehand in r²SCAN+rVV10 in VASP. The learned potential PET-MAD ranked its faces and endings, and with D3 chose the arrangement, and but for magnetic metals and some other magnets set the film's thinning and inner displacements and each slab's far face, which DFT holds as they are. r²SCAN+rVV10 in our DFT code (PAW, 480 eV, dipole correction) relaxed up to 6 Å on each side of the interface, and the same atoms of each slab alone, for up to three pairs of endings. The values are those of the pair with the highest work of separation less the cost of its two cuts, which is the potential's less what the bare slabs gain in DFT.", "check_against_measurements": {"summary": "The works were compared with published values for 30 pairs. The 6 pairs of solid elements, whose values rest on estimated surface energies, were 0.27 J/m² off (root mean square), but the 24 of a metal on a carbide, nitride or boride, mostly measured as liquid drops and then raised by 28% (the median by which the solid metals' calculated surface energies exceed their liquids' measured surface tensions), were 1.3 J/m² too high on average, and their differences hardly beat predicting none (1.15 against 1.26 J/m²). The work functions of 41 faces, nearly all of elements, were 0.31 eV off, and 0.11 eV too low on average. Works between other compounds, and the distance, are unchecked. About a fifth of the library was added after this comparison: most of its magnets, ordered alloys and semimetals, every crystal of over 24 atoms, and those with Pr, Nd or a noble gas.", "properties": {"work of separation": {"bar": "missed, with an error in a change of 1.18 J/m², against a bar of 0.45 and 1.44 for predicting no change", "least_change_taken_as_resolved": "1.45 J/m²"}, "contact potential": {"bar": "missed, with an error in a change of 0.41 eV, against a bar of 0.30 and 0.82 for predicting no change", "least_change_taken_as_resolved": "0.45 eV"}}}, "warnings": ["Nothing tests how far the two crystals would react in time, or whether this interface could be grown. Other faces, endings or oxygen contents can give very different values."], "caution": "Some of these results are doubtful; see the notes after them.", "substrate": {"formula": "Cu3Al", "space_group": "Pmmn", "lattice_lengths_A": [4.175, 5.096, 4.498], "face": "(100)", "cells_in_the_ending": 1, "outer_planes_before_relaxing": "Cu₃Al, Cu₃Al at 2.1 Å", "on_the_relaxed_bare_face": "each element's outermost atom lies at a depth of 0.0 Å for Al and 0.1 Å for Cu", "bare_work_function_eV": 4.95}, "film": {"formula": "TaSb2", "space_group": "C2/m", "lattice_lengths_A": [10.245, 3.672, 8.328], "face": "(001)", "cells_in_the_ending": 1, "outer_planes_before_relaxing": "Ta, Sb at 0.6 Å, Sb at 2.2 Å, Ta at 2.7 Å", "on_the_relaxed_bare_face": "each element's outermost atom lies at a depth of 0.0 Å for Sb and 0.1 Å for Ta", "note": "The lattice lengths are the unstrained crystal's, and the bare levels the strained film's.", "bare_work_function_eV": 3.79}, "fit": "5 cells of TaSb₂(001) on 4 of Cu₃Al(100), with [100] along [010], in 91.7 Å² and 156 atoms; the film is strained by −0.5% and −2.0% in the plane and +1.0% along its normal", "values": {"work_of_separation_J_per_m2": 2.74, "shortest_distance_across_A": 2.46, "contact_potential_eV": -1.16}, "standard_errors": {}, "definitions": {"work_of_separation_J_per_m2": "The energy to part the interface into two relaxed slabs, with the film still strained.", "shortest_distance_across_A": "The shortest distance between an atom of the substrate and one of the film.", "contact_potential_eV": "The film's work function less the substrate's, on the bare faces that join."}, "search": ["the learned potential PET-MAD, with D3's dispersion, relaxed 30 placings of 3 pairs of endings, and has a work of separation of 3.14 J/m² for this one", "Cu₃Al ends, before relaxing and in one cell of its face, in Cu₃Al, Cu₃Al at 2.1 Å", "TaSb₂ ends, before relaxing and in one cell of its face, in Ta, Sb at 0.6 Å, Sb at 2.2 Å, Ta at 2.7 Å"], "other_endings": ["in the same DFT with TaSb₂ ending in Sb, Ta at 2.0 Å, Sb at 2.5 Å, which ranks 1.03 J/m² behind: contact potential −0.30 eV and work of separation 1.60 J/m², with a bare work function of 4.64 eV for TaSb₂ and Sb–Cu nearest across (its joined cell's furthest atom, of Sb, moved 0.48 Å; less sure, for a rearranged bare slab)", "in the same DFT with TaSb₂ ending in Sb, Sb at 0.5 Å, Ta at 2.5 Å, which ranks 1.41 J/m² behind: contact potential −0.31 eV and work of separation 1.35 J/m², with a bare work function of 4.64 eV for TaSb₂ and Sb–Cu nearest across (its joined cell's furthest atom, of Sb, moved 0.31 Å)"], "bonding": "shortest distance across 2.46 Å (Ta–Cu, the film's atom first); contacts within 1.17 times their covalent radii and 0.7 Å of both atoms' shortest: Ta–Cu 13.1 per nm² at 2.46–3.20 Å, Sb–Cu 7.6 per nm² at 2.60–3.12 Å, Ta–Al 4.4 per nm² at 2.76–2.91 Å, Sb–Al 2.2 per nm² at 3.02–3.03 Å", "structure": {"cell_A": [[0.0, 10.192, 0.0], [-8.996, -5.096, 0.0], [0.0, 0.0, 38.4]], "symbols": "Cu Cu Cu Al Cu Cu Cu Al Cu Cu Cu Al Cu Cu Cu Al Cu Cu Cu Al Cu Cu Cu Al Cu Cu Cu Al Cu Cu Cu Al Cu Cu Cu Al Cu Cu Cu Al Cu Cu Cu Al Cu Cu Cu Al Cu Cu Cu Al Cu Cu Cu Al Cu Cu Cu Al Cu Cu Cu Al Cu Cu Cu Al Cu Cu Cu Al Cu Cu Cu Al Cu Cu Cu Al Cu Cu Cu Al Cu Cu Cu Al Cu Cu Cu Al Cu Cu Cu Al Sb Sb Ta Sb Sb Ta Sb Sb Ta Sb Sb Ta Sb Sb Ta Sb Sb Ta Sb Sb Ta Sb Sb Ta Sb Sb Ta Sb Sb Ta Sb Sb Ta Sb Sb Ta Sb Sb Ta Sb Sb Ta Sb Sb Ta Sb Sb Ta Sb Sb Ta Sb Sb Ta Sb Sb Ta Sb Sb Ta", "substrate_atoms": 96, "positions_from_the_learned_potential_A": [[-0.75, -0.0, 6.67], [-2.99, 3.82, 6.67], [-2.99, 1.27, 6.67], [-0.74, 2.55, 6.58], [-3.78, 2.55, 8.74], [-1.52, 3.81, 8.74], [-1.52, 1.28, 8.74], [-3.76, -0.0, 8.73], [-0.75, -0.0, 10.81], [-2.99, 3.82, 10.81], [-2.99, 1.27, 10.81], [-0.76, 2.55, 10.81], [-3.77, 2.56, 12.88], [-1.52, 3.81, 12.89], [-1.51, 1.27, 12.89], [-3.77, -0.01, 12.88], [-0.75, -0.02, 15.0], [-2.97, 3.84, 15.0], [-3.01, 1.28, 14.89], [-0.76, 2.55, 14.99], [-3.77, 2.6, 16.99], [-1.49, 3.79, 17.14], [-1.65, 1.25, 16.97], [-3.81, 0.04, 16.99], [-0.75, 5.09, 6.67], [-2.99, -1.28, 6.67], [-2.99, 6.37, 6.67], [-0.74, 7.64, 6.58], [-3.78, 7.64, 8.74], [-1.52, 8.91, 8.74], [-1.52, 6.38, 8.74], [-3.76, 5.1, 8.73], [-0.75, 5.1, 10.81], [-2.99, -1.27, 10.81], [-2.99, 6.37, 10.81], [-0.76, 7.64, 10.81], [-3.75, 7.64, 12.88], [-1.54, 8.92, 12.89], [-1.52, 6.37, 12.88], [-3.74, 5.09, 12.88], [-0.74, 5.08, 14.93], [-3.0, -1.26, 15.01], [-3.0, 6.38, 14.98], [-0.75, 7.66, 14.92], [-3.81, 7.62, 17.15], [-1.57, 8.87, 17.14], [-1.42, 6.33, 16.96], [-3.81, 5.14, 17.17], [-5.24, 5.09, 6.67], [-7.49, -1.28, 6.67], [-7.49, -3.82, 6.67], [-5.24, -2.55, 6.58], [-8.28, -2.55, 8.74], [-6.02, -1.28, 8.74], [-6.02, 6.38, 8.74], [-8.26, 5.1, 8.73], [-5.25, 5.1, 10.81], [-7.49, -1.27, 10.81], [-7.49, -3.83, 10.81], [-5.25, -2.55, 10.81], [-8.27, -2.54, 12.87], [-6.03, -1.28, 12.89], [-6.01, 6.37, 12.88], [-8.27, 5.08, 12.88], [-5.2, 5.05, 14.91], [-7.49, -1.29, 15.0], [-7.55, -3.81, 14.88], [-5.22, -2.51, 14.93], [-8.26, -2.57, 17.14], [-6.03, -1.34, 17.16], [-6.04, 6.32, 16.74], [-8.25, 5.16, 17.16], [-5.24, -0.0, 6.67], [-7.49, 3.82, 6.67], [-7.49, 1.27, 6.67], [-5.24, 2.55, 6.58], [-8.28, 2.55, 8.74], [-6.02, 3.81, 8.74], [-6.02, 1.28, 8.74], [-8.26, -0.0, 8.73], [-5.25, -0.0, 10.81], [-7.49, 3.82, 10.81], [-7.49, 1.27, 10.81], [-5.25, 2.55, 10.81], [-8.26, 2.55, 12.88], [-6.03, 3.82, 12.88], [-6.01, 1.27, 12.87], [-8.25, -0.0, 12.88], [-5.29, 0.0, 14.97], [-7.47, 3.88, 15.01], [-7.49, 1.29, 14.94], [-5.27, 2.54, 14.97], [-8.28, 2.61, 16.99], [-6.02, 3.8, 17.19], [-6.04, 1.26, 17.1], [-8.25, 0.02, 16.99], [-7.84, -2.43, 31.82], [-6.04, -0.25, 31.15], [-7.84, -1.23, 29.13], [-7.84, 1.66, 28.6], [-6.04, -0.55, 26.96], [-7.84, -2.74, 26.38], [-7.84, 1.47, 24.38], [-7.84, -1.26, 23.89], [-6.04, -2.18, 21.87], [-6.04, 0.7, 21.42], [-7.82, -1.42, 19.6], [-7.76, 1.48, 19.3], [-6.04, 2.67, 31.82], [-4.24, 4.85, 31.15], [-6.04, 3.86, 29.13], [-6.04, 6.76, 28.6], [-4.24, 4.55, 26.96], [-6.04, 2.36, 26.38], [-6.04, 6.57, 24.38], [-6.04, 3.84, 23.89], [-4.24, 2.94, 21.88], [-4.24, 5.83, 21.37], [-6.04, 3.73, 19.77], [-6.03, 6.56, 19.18], [-4.24, 7.76, 31.82], [-2.44, -0.25, 31.15], [-4.24, -1.23, 29.13], [-4.24, 1.66, 28.6], [-2.44, -0.55, 26.96], [-4.24, 7.46, 26.38], [-4.24, 1.47, 24.38], [-4.24, -1.26, 23.89], [-2.43, 8.03, 21.88], [-2.45, 0.71, 21.35], [-4.25, -1.41, 19.6], [-4.33, 1.48, 19.29], [-2.44, 2.67, 31.82], [-0.64, 4.85, 31.15], [-2.44, 3.86, 29.13], [-2.44, 6.76, 28.6], [-0.64, 4.55, 26.96], [-2.44, 2.36, 26.38], [-2.44, 6.57, 24.38], [-2.44, 3.84, 23.89], [-0.65, 2.93, 21.87], [-0.63, 5.8, 21.35], [-2.46, 3.67, 19.63], [-2.43, 6.57, 19.3], [-0.64, 7.76, 31.82], [-7.84, 4.85, 31.15], [-0.64, 8.96, 29.13], [-0.64, 1.66, 28.6], [-7.84, 4.55, 26.96], [-0.64, 7.46, 26.38], [-0.64, 1.47, 24.38], [-0.64, 8.94, 23.89], [-7.84, 2.94, 21.88], [-7.83, -4.36, 21.37], [-0.62, 8.78, 19.64], [-0.64, 1.48, 19.3]], "relaxed_positions_A": [[-0.75, -0.0, 6.67], [-2.99, 3.82, 6.67], [-2.99, 1.27, 6.67], [-0.74, 2.55, 6.58], [-3.78, 2.55, 8.74], [-1.52, 3.81, 8.74], [-1.52, 1.28, 8.74], [-3.76, -0.0, 8.73], [-0.75, -0.0, 10.81], [-2.99, 3.82, 10.81], [-2.99, 1.27, 10.81], [-0.76, 2.55, 10.81], [-3.78, 2.55, 12.9], [-1.53, 3.79, 12.91], [-1.52, 1.25, 12.9], [-3.79, -0.02, 12.9], [-0.74, -0.04, 15.05], [-2.94, 3.84, 15.03], [-3.0, 1.27, 14.92], [-0.74, 2.53, 15.03], [-3.77, 2.6, 16.99], [-1.47, 3.74, 17.18], [-1.66, 1.21, 17.01], [-3.83, 0.03, 17.03], [-0.75, 5.09, 6.67], [-2.99, -1.28, 6.67], [-2.99, 6.37, 6.67], [-0.74, 7.64, 6.58], [-3.78, 7.64, 8.74], [-1.52, 8.91, 8.74], [-1.52, 6.38, 8.74], [-3.76, 5.1, 8.73], [-0.75, 5.1, 10.81], [-2.99, -1.27, 10.81], [-2.99, 6.37, 10.81], [-0.76, 7.64, 10.81], [-3.75, 7.64, 12.9], [-1.55, 8.91, 12.91], [-1.53, 6.36, 12.89], [-3.75, 5.09, 12.9], [-0.74, 5.07, 14.94], [-2.99, -1.26, 15.04], [-2.99, 6.37, 15.0], [-0.74, 7.64, 14.93], [-3.82, 7.61, 17.19], [-1.57, 8.83, 17.16], [-1.44, 6.3, 16.98], [-3.79, 5.14, 17.21], [-5.24, 5.09, 6.67], [-7.49, -1.28, 6.67], [-7.49, -3.82, 6.67], [-5.24, -2.55, 6.58], [-8.28, -2.55, 8.74], [-6.02, -1.28, 8.74], [-6.02, 6.38, 8.74], [-8.26, 5.1, 8.73], [-5.25, 5.1, 10.81], [-7.49, -1.27, 10.81], [-7.49, -3.83, 10.81], [-5.25, -2.55, 10.81], [-8.28, -2.54, 12.89], [-6.05, -1.3, 12.91], [-6.03, 6.34, 12.9], [-8.29, 5.07, 12.9], [-5.18, 5.03, 14.95], [-7.49, -1.28, 15.03], [-7.53, -3.81, 14.91], [-5.21, -2.54, 14.96], [-8.26, -2.57, 17.18], [-6.02, -1.38, 17.13], [-6.04, 6.27, 16.8], [-8.27, 5.16, 17.22], [-5.24, -0.0, 6.67], [-7.49, 3.82, 6.67], [-7.49, 1.27, 6.67], [-5.24, 2.55, 6.58], [-8.28, 2.55, 8.74], [-6.02, 3.81, 8.74], [-6.02, 1.28, 8.74], [-8.26, -0.0, 8.73], [-5.25, -0.0, 10.81], [-7.49, 3.82, 10.81], [-7.49, 1.27, 10.81], [-5.25, 2.55, 10.81], [-8.25, 2.55, 12.9], [-6.04, 3.8, 12.9], [-6.02, 1.26, 12.89], [-8.26, -0.01, 12.9], [-5.29, -0.01, 14.99], [-7.45, 3.89, 15.04], [-7.48, 1.28, 14.96], [-5.26, 2.52, 15.0], [-8.28, 2.61, 16.98], [-6.01, 3.76, 17.22], [-6.06, 1.22, 17.15], [-8.27, 0.01, 17.04], [-7.84, -2.39, 31.87], [-6.04, -0.21, 31.2], [-7.84, -1.19, 29.18], [-7.84, 1.7, 28.65], [-6.04, -0.51, 27.01], [-7.84, -2.7, 26.43], [-7.84, 1.51, 24.43], [-7.84, -1.22, 23.94], [-6.04, -2.13, 21.91], [-6.04, 0.78, 21.43], [-7.83, -1.38, 19.68], [-7.79, 1.52, 19.3], [-6.04, 2.71, 31.87], [-4.24, 4.89, 31.2], [-6.04, 3.9, 29.18], [-6.04, 6.8, 28.65], [-4.24, 4.59, 27.01], [-6.04, 2.4, 26.43], [-6.04, 6.61, 24.43], [-6.04, 3.88, 23.94], [-4.25, 2.98, 21.91], [-4.24, 5.9, 21.39], [-6.05, 3.75, 19.82], [-6.04, 6.64, 19.24], [-4.24, 7.8, 31.87], [-2.44, -0.21, 31.2], [-4.24, -1.19, 29.18], [-4.24, 1.7, 28.65], [-2.45, -0.51, 27.01], [-4.24, 7.5, 26.43], [-4.24, 1.51, 24.43], [-4.24, -1.22, 23.94], [-2.44, 8.08, 21.92], [-2.46, 0.79, 21.38], [-4.24, -1.39, 19.68], [-4.31, 1.53, 19.3], [-2.44, 2.71, 31.87], [-0.65, 4.89, 31.2], [-2.44, 3.9, 29.18], [-2.44, 6.8, 28.65], [-0.65, 4.59, 27.01], [-2.45, 2.4, 26.43], [-2.44, 6.61, 24.43], [-2.44, 3.88, 23.94], [-0.64, 2.98, 21.92], [-0.63, 5.88, 21.39], [-2.45, 3.71, 19.7], [-2.42, 6.62, 19.3], [-0.65, 7.8, 31.87], [-7.84, 4.89, 31.2], [-0.64, 9.0, 29.18], [-0.64, 1.7, 28.65], [-7.84, 4.59, 27.01], [-0.65, 7.5, 26.43], [-0.65, 1.51, 24.43], [-0.65, 8.98, 23.94], [-7.84, 2.98, 21.92], [-7.84, -4.29, 21.4], [-0.63, 8.81, 19.71], [-0.64, 1.52, 19.31]], "largest_force_eV_per_A": 0.031}, "notes_on_the_results": {"warnings": ["TaSb₂ has few states at its Fermi level, which its faces, strain or doping can therefore move, and it's calculated without spin–orbit coupling."]}, "run_times": ["structure search with the learned potential PET-MAD and D3 (156 atoms): 238 s on 16 vCPUs (AMD EPYC).", "r²SCAN+rVV10 relaxation of a slab in our DFT code, 7 runs (60 to 156 atoms): 40 to 878 s each on 16 vCPUs (AMD EPYC, Intel Xeon).", "r²SCAN+rVV10 single point of a slab in our DFT code, 3 runs (156 atoms): 428 to 575 s each on 60 vCPUs (AMD EPYC, Intel Xeon).", "r²SCAN+rVV10 single point of a slab in our DFT code, 4 runs (60 to 96 atoms): 71 to 397 s each on 16 vCPUs (AMD EPYC, Intel Xeon)."]}